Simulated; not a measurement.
{"material": "amorphous Hf₇₉Zr₂₁ oxynitride with 7% N", "nominal_atomic_percent": {"Hf": 26.94, "N": 4.61, "O": 61.29, "Zr": 7.16}, "how_its_cells_were_made": "The learned potential PET-MAD-S 1.6 cooled 6 melts of about 98 atoms (starting temperature 4200 to 4500 K) at 94 to 280 K/ps, with its pressure corrected to DFT's, to 45% of their starting temperature, and then to 300 K in a few ps. VASP, in r²SCAN+rVV10 without spin, then relaxed each glass's atoms and volume at 0 K. Springs kept the hot anions from pairing. So fast a quench leaves more disorder than a real glass has, and the composition may really crystallise or unmix.", "cells": 6, "density": {"method": "The volume that VASP's r²SCAN+rVV10 gave after the learned potential's quench.", "known_error": "It was 4% from the measured density (root mean square) in 45 oxide glasses and dense films.", "g_per_cm3": 8.7}, "thermal_conductivity": {"method": "Calculated by the harmonic theory of Allen and Feldman, in r²SCAN+rVV10 without spin, by our plane-wave PAW DFT code. That relaxed each cell's atoms again at its volume, to 0.003 eV/Å, and found its force constants by perturbation theory, at 500 eV and Γ. They were interpolated to 4×4×4 wavevectors, with the long-ranged forces of the Born charges. A mode's diffusivity sums its couplings to the others by the heat flux, and we gave that sum's delta function a Gaussian's standard deviation of 1.1 to 1.2 meV, which is four spacings of the lower half of the modes. The modes have Bose–Einstein statistics, and the structure is frozen at every temperature. Anharmonicity, the long free paths of sound waves, any electrons' heat and a film's interfaces are left out.", "known_error": "It usually reads low, and it failed its check on films. For about 55 bulk oxide glasses at room temperature, it gave a median 0.8 of the measured value, and 0.65 to 1.1 for eight in ten. About a quarter of those were measured as diffusivities, which we multiplied by our own heat capacities. For 19 oxide and nitride films the median was 0.8 too, but that range was 0.5 to 1.6, and it predicted the changes between one laboratory's films no better than assuming none. In–Zn and In–Ga–Zn oxides read 0.45 to 0.75, and no oxide of Hf or Zr could be checked. Other temperatures are nearly unchecked, and the cold values can be much lower still, as Si₃N₄'s was at 100 K.", "numerical_tests": "In tests on three to fourteen oxide cells each, other k-points, a higher cutoff or HSE06 moved the value at 300 K by under 2%. Twice the atoms moved Al₂O₃'s by 2%, and SiO₂'s by −1 ± 8%. VASP's force constants, with our own sum, agreed within 3% in two cells.", "cautions": ["Some of these results are doubtful; see the notes after them."], "at_300_k_w_per_m_k": 0.868, "its_standard_error_over_the_cells": 0.02, "by_cell_at_300_k_w_per_m_k": {"1": 0.888, "2": 0.922, "3": 0.861, "4": 0.884, "5": 0.808, "6": 0.845}, "thermal_diffusivity_at_300_k_mm2_per_s": 0.343, "by_temperature_w_per_m_k": {"100 K": 0.428, "150 K": 0.591, "200 K": 0.714, "250 K": 0.804, "300 K": 0.868, "400 K": 0.949, "500 K": 0.993, "600 K": 1.02}, "notes_on_the_results": {"cautions": ["In cell 5, the Bragg reflections are near or over our limit for a glass, so there may be some crystalline order.", "In cell 1, some interpolated modes away from Γ are imaginary, and are left out."]}}, "minimum_thermal_conductivity": {"method": "Cahill and Pohl's formula, for comparison, with the speeds of sound from Voigt's averages of VASP's r²SCAN+rVV10 elastic constants. For those a learned potential proposed how the ions follow a strain.", "known_error": "For about 75 oxides and nitrides, the value at 300 K was a median 1.0 times the measured one, and 0.7 to 1.6 for eight in ten. Such cells' Young's moduli average about a fifth under the measured ones, so the speeds are probably a tenth low.", "longitudinal_and_transverse_speeds_km_per_s": [4.9, 2.52], "at_300_k_w_per_m_k": 0.93, "at_high_temperature_w_per_m_k": 1.0}, "thermodynamics": {"method": "Our harmonic sums over the same r²SCAN+rVV10 modes of our DFT code, at constant volume.", "known_error": "They weren't checked against measurements. They leave out anharmonicity, expansion, the glass transition and the configurational entropy.", "heat_capacity_j_per_g_k": {"100 K": 0.122, "150 K": 0.182, "200 K": 0.23, "250 K": 0.265, "300 K": 0.291, "400 K": 0.324, "500 K": 0.343, "600 K": 0.354}, "vibrational_entropy_at_300_k_j_per_k_and_mole_of_atoms": 20.3, "zero_point_energy_mev_per_atom": 67.5}, "vibrations": {"method": "Our sums over the same harmonic r²SCAN+rVV10 modes and Allen–Feldman diffusivities of our DFT code, with the cells pooled. A participation ratio is 1 where all atoms share a mode's energy equally.", "known_error": "They weren't checked against measurements. In four cells of various glasses, VASP's wavenumbers agreed within about 5 cm⁻¹ (root mean square). So small a cell describes the lowest band poorly, and overstates a localised mode's participation ratio.", "columns": ["per cent of the modes", "their mean diffusivity in mm²/s", "per cent of the conductivity at 300 K", "their mean participation ratio at Γ", "per cent of the infrared intensity at Γ, by the Born charges of every cell"], "by_wavenumber_per_cm": {"0 to 50": [1.9, 0.817, 5.8, 0.17, 0.1], "50 to 100": [7.8, 0.482, 14.3, 0.24, 0.7], "100 to 150": [10.2, 0.403, 15.4, 0.27, 1.6], "150 to 200": [9.3, 0.363, 12.2, 0.33, 3.0], "200 to 250": [8.2, 0.275, 7.9, 0.36, 6.1], "250 to 300": [7.5, 0.264, 6.6, 0.35, 12.6], "300 to 350": [6.5, 0.297, 6.1, 0.36, 13.5], "350 to 400": [6.4, 0.297, 5.7, 0.33, 15.6], "400 to 450": [7.0, 0.326, 6.2, 0.34, 14.3], "450 to 500": [6.9, 0.313, 5.5, 0.32, 9.5], "500 to 550": [6.7, 0.294, 4.6, 0.3, 7.5], "550 to 600": [5.9, 0.292, 3.6, 0.29, 5.8], "600 to 650": [4.0, 0.276, 2.1, 0.27, 3.5], "650 to 700": [3.4, 0.284, 1.6, 0.29, 1.5], "700 to 750": [3.5, 0.262, 1.4, 0.25, 1.4], "750 to 800": [2.9, 0.16, 0.6, 0.17, 1.6], "800 to 850": [1.6, 0.093, 0.2, 0.07, 1.1], "850 to 900": [0.2, 0.092, 0.0, 0.03, 0.3], "900 to 950": [0.1, 0.044, 0.0, 0.02, 0.1]}}, "dielectric_response": {"method": "Perturbation theory in r²SCAN+rVV10 by our DFT code, on a shifted 2×2×2 mesh, with the ions' part from the harmonic modes at Γ. One soft mode can dominate that part in a cell, so these are medians over every cell.", "known_error": "These weren't themselves checked against measurements. In 356 oxide cells both constants were a median 2% above those of a method in VASP, whose static constant erred by about 25% against measured oxides. That one was 1.6 to 1.8 times too high for five of nine films with much La or Zr, and only 0.4 to 0.6 of the four highest measured constants, those of Nb₂O₅, SrTa₂O₆, LaLuO₃ and a bismuth borate.", "electronic_dielectric_constant": 4.71, "static_dielectric_constant": 22.7, "mean_born_charges_e": {"Hf": 5.03, "N": -3.17, "O": -2.57, "Zr": 5.15}}, "notes_on_the_results": {"remarks": ["2 of the 6 melts showed Bragg peaks at first, and ended amorphous only when cooled again, faster."]}, "run_times": ["r²SCAN+rVV10 relaxation, perturbation theory with a field and Allen–Feldman sums in our DFT code, 6 runs (97 to 102 atoms): 698 to 955 s each on 16 vCPUs (AMD EPYC)."]}